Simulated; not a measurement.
{"formula": "GaMo4S8", "space_group": "F-43m", "property": "the gap and the moments in a hybrid functional", "method": {"name": "a hybrid functional, starting from the crystal as relaxed in r²SCAN", "program": "dft", "settings": {"hybrid": "r2SCAN0"}, "run_in": "r²SCAN0", "as_run": ["The DFT code calculated the crystal as relaxed in r²SCAN, with no atom moved and in its magnetic order, in r²SCAN0, which has 25% exact exchange at every range, with the rest of exchange and correlation from r²SCAN."], "in_general": "Bands and any moments are made self-consistent in the hybrid from the ground state's magnetic order, with atoms held and without spin–orbit coupling. The less a crystal screens, the more exact exchange it needs. In our tests against 125 nonmagnetic solids' measured gaps, HSE06 was mostly nearer where PBE0 gave under 5 eV, which averaged 0.5 too wide. PBE0 was nearer above. Beyond 6.5 eV both fell short. The DFT code gives the levels and the moments, and our own scripts find the band edges among them."}, "notes": ["The DFT code calculated the crystal as relaxed in r²SCAN, with no atom moved and in its magnetic order, in r²SCAN0, which has 25% exact exchange at every range, with the rest of exchange and correlation from r²SCAN."], "values": {"band_gap_by_r²SCAN0_in_eV": 1.74}, "structure": {"cell": {"a": 9.79}, "sites": [["Ga", "4a", 0, 0, 0], ["Mo", "16e", 0.3984, 0.3984, 0.3984], ["S", "16e", 0.135, 0.135, 0.135], ["S", "16e", 0.6331, 0.6331, 0.6331]], "relaxed_in": "r²SCAN", "starting_structure": "a measured one from the Crystallography Open Database"}, "notes_on_the_results": {"notes": ["Band gap (r²SCAN0): 1.74 eV, indirect, from X to W. Both edges belong to the minority spin. The least direct gap within one spin is 1.77 eV, at X. r²SCAN's own gap is 0.21 eV, from X to Γ, and its least direct gap within one spin is 0.26 eV.", "Moments in r²SCAN0: Mo 0.13 to 0.25 (0.17 before) μB, with a net moment of 1.00 μB per formula unit."]}, "run_times": {"this_calculation": ["r²SCAN0 single point (13 atoms, 3×3×3 k-mesh, spin-polarised): 36 s on 16 vCPUs (AMD EPYC).", "r²SCAN0 single point with band energies, 2 runs (13 atoms, 3×3×3 k-mesh, spin-polarised): 68 s (bands at 7 k-points) and 75 s (bands at 5 k-points) on 16 vCPUs (Intel Xeon).", "Together these used 48 vCPU-minutes."]}}